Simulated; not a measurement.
{"material": "amorphous Zr₀.₈Ga₀.₂O₁.₉ on GaN", "family": "amorphous insulators on GaN and silicon carbide", "design": {"channel": "GaN", "host": "Zr", "guest": "Ga", "share": 0.2, "nitrogen": 0}, "what": "one periodic stack of amorphous Zr₀.₈Ga₀.₂O₁.₉ and GaN(0001), with two interfaces", "formula": "Ga128Zr32H18N120O85", "method": "Quenched from the melt with the learned potential PET-MAD, and partly relaxed in r²SCAN with the channel's inner planes held. The barriers use this stack's line-up, HSE06 edges for the channel, and dielectric-dependent PBE0 edges for the vibrating glass. The channel is two mirrored halves, whose backs are capped with hydrogen and face each other across a gap.", "check_against_measurements": {"summary": "Barriers for holes were compared with 18 photoemission values from three groups, mostly of simple oxides on GaN. A change of insulator within one group's values was 0.63 eV off, against 1.03 eV for predicting no change, but among the metal oxides alone it was hardly better than predicting no change. Barriers for electrons failed the same check (1.6 eV off, no better than no change), and oxynitrides, the interface's own dipole and the other properties are unchecked.", "properties": {"barrier for holes": {"bar": "missed, with an error in a change of 0.63 eV, where 0.5 was allowed and predicting no change gives 1.03", "least_change_taken_as_resolved": "0.65 eV"}}, "failed": {"barrier for electrons": "an error in a change of 1.63 eV, against a bar of 0.50 and 1.60 for predicting no change"}}, "known_limit": "Against 12 measured cases on GaN and SiC, ten of this method's conduction edges were within about 0.8 eV, as often high as low. MgO's was about 3 eV too low, and that of an oxide of Al and Ti 1.5 eV too high. So a change in the barrier for electrons between insulators was no better than predicting none.", "caveats": ["By our own rule, a cell is partly crystallised if its cations' strongest Bragg peak is over half a perfect crystal's. Glassy ones have 0.15 to 0.4 of it, and some lie between.", "The hybrid's gaps of these glasses can miss those of real films by about 2 eV either way. Silica's is 9.9 eV against a measured 8.9 (Afanas'ev and Stesmans, 2000), and MgO's barriers on GaN are 2.3 eV for holes and 0.1 for electrons, against a measured 1.2 and 2.8 (Supardan and colleagues, 2019)."], "against_photoemission": "This very pair wasn't compared. In the check's ZrO₂ on GaN, the insulator's conduction edge over the channel's valence edge is 0.32 eV below one group's measured value, and the barrier for holes is 0.75 eV above one group's measured value. This design may miss by another amount.", "quench_ps": 13.8, "partly_crystallised": false, "strongest_bragg_peak_of_the_cations": 0.221, "barriers_ev": {"electrons": 1.304, "holes": 1.075}, "r2scan_gap_at_one_k_point_ev": 2.41, "largest_force_left_ev_angstrom": 0.065, "structure_from_learned_potential": {"lattice_angstrom": [[9.567, 5.524, 0.0], [-9.567, 5.524, 0.0], [0.0, 0.0, 46.898]], "sites_fractional": [["Ga", 0.0007, 0.503, 0.5971], ["Ga", 0.1708, 0.8369, 0.5975], ["Ga", 0.003, 0.9998, 0.5953], ["Ga", 0.1673, 0.3345, 0.5973], ["Ga", 0.3338, 0.6648, 0.5981], ["Ga", 0.3357, 0.1707, 0.6008], ["Ga", 0.5043, 0.5016, 0.5973], ["Ga", 0.6707, 0.8347, 0.5983], ["Ga", 0.5043, 0.0043, 0.5997], ["Ga", 0.6634, 0.335, 0.5983], ["Ga", 0.8346, 0.6694, 0.5988], ["Ga", 0.8374, 0.1691, 0.5962], ["N", 0.1697, 0.6696, 0.5842], ["N", 0.3388, 0.0062, 0.5854], ["N", 0.1706, 0.1688, 0.5845], ["N", 0.337, 0.5016, 0.5844], ["N", 0.5022, 0.8351, 0.5859], ["N", 0.4978, 0.332, 0.5843], ["N", 0.6698, 0.6696, 0.584], ["N", 0.8353, 0.001, 0.5837], ["N", 0.6687, 0.1693, 0.5849], ["N", 0.8312, 0.5006, 0.585], ["N", 0.0021, 0.8317, 0.5839], ["N", 0.0008, 0.3365, 0.5836], ["Ga", 0.1673, 0.6673, 0.5428], ["Ga", 0.3347, 0.0018, 0.5435], ["Ga", 0.1684, 0.1674, 0.5429], ["Ga", 0.3341, 0.5005, 0.5429], ["Ga", 0.5004, 0.8338, 0.5436], ["Ga", 0.4991, 0.3325, 0.543], ["Ga", 0.6673, 0.6671, 0.5428], ["Ga", 0.8331, 0.9997, 0.5424], ["Ga", 0.6663, 0.1669, 0.5431], ["Ga", 0.8327, 0.5, 0.5432], ["Ga", 0.0001, 0.8323, 0.5426], ["Ga", 0.0001, 0.3339, 0.5424], ["N", 0.0, 0.5, 0.5292], ["N", 0.1667, 0.8333, 0.5292], ["N", 0.0, 0.0, 0.5292], ["N", 0.1667, 0.3333, 0.5292], ["N", 0.3333, 0.6667, 0.5292], ["N", 0.3333, 0.1667, 0.5292], ["N", 0.5, 0.5, 0.5292], ["N", 0.6667, 0.8333, 0.5292], ["N", 0.5, 0.0, 0.5292], ["N", 0.6667, 0.3333, 0.5292], ["N", 0.8333, 0.6667, 0.5292], ["N", 0.8333, 0.1667, 0.5292], ["Ga", 0.0, 0.5, 0.4875], ["Ga", 0.1667, 0.8333, 0.4875], ["Ga", 0.0, 0.0, 0.4875], ["Ga", 0.1667, 0.3333, 0.4875], ["Ga", 0.3333, 0.6667, 0.4875], ["Ga", 0.3333, 0.1667, 0.4875], ["Ga", 0.5, 0.5, 0.4875], ["Ga", 0.6667, 0.8333, 0.4875], ["Ga", 0.5, 0.0, 0.4875], ["Ga", 0.6667, 0.3333, 0.4875], ["Ga", 0.8333, 0.6667, 0.4875], ["Ga", 0.8333, 0.1667, 0.4875], ["N", 0.1667, 0.6667, 0.4739], ["N", 0.3333, 1.0, 0.4739], ["N", 0.1667, 0.1667, 0.4739], ["N", 0.3333, 0.5, 0.4739], ["N", 0.5, 0.8333, 0.4739], ["N", 0.5, 0.3333, 0.4739], ["N", 0.6667, 0.6667, 0.4739], ["N", 0.8333, 1.0, 0.4739], ["N", 0.6667, 0.1667, 0.4739], ["N", 0.8333, 0.5, 0.4739], ["N", 0.0, 0.8333, 0.4739], ["N", 1.0, 0.3333, 0.4739], ["Ga", 0.1667, 0.6667, 0.4321], ["Ga", 0.3333, 1.0, 0.4321], ["Ga", 0.1667, 0.1667, 0.4321], ["Ga", 0.3333, 0.5, 0.4321], ["Ga", 0.5, 0.8333, 0.4321], ["Ga", 0.5, 0.3333, 0.4321], ["Ga", 0.6667, 0.6667, 0.4321], ["Ga", 0.8333, 1.0, 0.4321], ["Ga", 0.6667, 0.1667, 0.4321], ["Ga", 0.8333, 0.5, 0.4321], ["Ga", 0.0, 0.8333, 0.4321], ["Ga", 1.0, 0.3333, 0.4321], ["N", 0.0, 0.5, 0.4185], ["N", 0.1667, 0.8333, 0.4185], ["N", 0.0, 0.0, 0.4185], ["N", 0.1667, 0.3333, 0.4185], ["N", 0.3333, 0.6667, 0.4185], ["N", 0.3333, 0.1667, 0.4185], ["N", 0.5, 0.5, 0.4185], ["N", 0.6667, 0.8333, 0.4185], ["N", 0.5, 0.0, 0.4185], ["N", 0.6667, 0.3333, 0.4185], ["N", 0.8333, 0.6667, 0.4185], ["N", 0.8333, 0.1667, 0.4185], ["Ga", 0.0, 0.5, 0.3767], ["Ga", 0.1667, 0.8333, 0.3767], ["Ga", 0.0, 0.0, 0.3767], ["Ga", 0.1667, 0.3333, 0.3767], ["Ga", 0.3333, 0.6667, 0.3767], ["Ga", 0.3333, 0.1667, 0.3767], ["Ga", 0.5, 0.5, 0.3767], ["Ga", 0.6667, 0.8333, 0.3767], ["Ga", 0.5, 0.0, 0.3767], ["Ga", 0.6667, 0.3333, 0.3767], ["Ga", 0.8333, 0.6667, 0.3767], ["Ga", 0.8333, 0.1667, 0.3767], ["N", 0.1667, 0.6667, 0.3631], ["N", 0.3333, 1.0, 0.3631], ["N", 0.1667, 0.1667, 0.3631], ["N", 0.3333, 0.5, 0.3631], ["N", 0.5, 0.8333, 0.3631], ["N", 0.5, 0.3333, 0.3631], ["N", 0.6667, 0.6667, 0.3631], ["N", 0.8333, 1.0, 0.3631], ["N", 0.6667, 0.1667, 0.3631], ["N", 0.8333, 0.5, 0.3631], ["N", 0.0, 0.8333, 0.3631], ["N", 1.0, 0.3333, 0.3631], ["H", 0.3333, 1.0, 0.3414], ["H", 0.1667, 0.1667, 0.3414], ["H", 0.3333, 0.5, 0.3414], ["H", 0.5, 0.8333, 0.3414], ["H", 0.6667, 0.6667, 0.3414], ["H", 0.6667, 0.1667, 0.3414], ["H", 0.8333, 0.5, 0.3414], ["H", 0.0, 0.8333, 0.3414], ["H", 1.0, 0.3333, 0.3414], ["Ga", 0.9971, 0.4989, 0.0005], ["Ga", 0.1632, 0.8311, 0.9998], ["Ga", 0.0012, 0.9993, 0.0005], ["Ga", 0.168, 0.3367, 0.9983], ["Ga", 0.3325, 0.6687, 0.9999], ["Ga", 0.3306, 0.1658, 0.002], ["Ga", 0.5045, 0.4995, 0.0008], ["Ga", 0.6643, 0.832, 0.9992], ["Ga", 0.497, 0.9963, 0.0021], ["Ga", 0.6661, 0.329, 0.0001], ["Ga", 0.8334, 0.6673, 0.0006], ["Ga", 0.8384, 0.1656, 0.0003], ["N", 0.165, 0.666, 0.014], ["N", 0.3302, 0.996, 0.0144], ["N", 0.1638, 0.1696, 0.0138], ["N", 0.3355, 0.5009, 0.0122], ["N", 0.4987, 0.8315, 0.0144], ["N", 0.501, 0.3302, 0.0143], ["N", 0.6681, 0.6689, 0.014], ["N", 0.8328, 0.9971, 0.0134], ["N", 0.6687, 0.1642, 0.0133], ["N", 0.8293, 0.4979, 0.0137], ["N", 0.9996, 0.8331, 0.014], ["N", 0.0014, 0.3341, 0.0135], ["Ga", 0.1669, 0.667, 0.0553], ["Ga", 0.3325, 0.9989, 0.0557], ["Ga", 0.166, 0.1675, 0.0553], ["Ga", 0.3334, 0.5, 0.0547], ["Ga", 0.5001, 0.8328, 0.0556], ["Ga", 0.5006, 0.333, 0.0556], ["Ga", 0.6672, 0.6676, 0.0553], ["Ga", 0.833, 0.9992, 0.0551], ["Ga", 0.6674, 0.1668, 0.0553], ["Ga", 0.8329, 0.5, 0.0553], ["Ga", 0.0005, 0.8335, 0.0554], ["Ga", 0.0006, 0.3336, 0.0551], ["N", 0.0, 0.5, 0.069], ["N", 0.1667, 0.8333, 0.069], ["N", 0.0, 0.0, 0.069], ["N", 0.1667, 0.3333, 0.069], ["N", 0.3333, 0.6667, 0.069], ["N", 0.3333, 0.1667, 0.069], ["N", 0.5, 0.5, 0.069], ["N", 0.6667, 0.8333, 0.069], ["N", 0.5, 0.0, 0.069], ["N", 0.6667, 0.3333, 0.069], ["N", 0.8333, 0.6667, 0.069], ["N", 0.8333, 0.1667, 0.069], ["Ga", 0.0, 0.5, 0.1108], ["Ga", 0.1667, 0.8333, 0.1108], ["Ga", 0.0, 0.0, 0.1108], ["Ga", 0.1667, 0.3333, 0.1108], ["Ga", 0.3333, 0.6667, 0.1108], ["Ga", 0.3333, 0.1667, 0.1108], ["Ga", 0.5, 0.5, 0.1108], ["Ga", 0.6667, 0.8333, 0.1108], ["Ga", 0.5, 0.0, 0.1108], ["Ga", 0.6667, 0.3333, 0.1108], ["Ga", 0.8333, 0.6667, 0.1108], ["Ga", 0.8333, 0.1667, 0.1108], ["N", 0.1667, 0.6667, 0.1244], ["N", 0.3333, 1.0, 0.1244], ["N", 0.1667, 0.1667, 0.1244], ["N", 0.3333, 0.5, 0.1244], ["N", 0.5, 0.8333, 0.1244], ["N", 0.5, 0.3333, 0.1244], ["N", 0.6667, 0.6667, 0.1244], ["N", 0.8333, 1.0, 0.1244], ["N", 0.6667, 0.1667, 0.1244], ["N", 0.8333, 0.5, 0.1244], ["N", 0.0, 0.8333, 0.1244], ["N", 1.0, 0.3333, 0.1244], ["Ga", 0.1667, 0.6667, 0.1661], ["Ga", 0.3333, 1.0, 0.1661], ["Ga", 0.1667, 0.1667, 0.1661], ["Ga", 0.3333, 0.5, 0.1661], ["Ga", 0.5, 0.8333, 0.1661], ["Ga", 0.5, 0.3333, 0.1661], ["Ga", 0.6667, 0.6667, 0.1661], ["Ga", 0.8333, 1.0, 0.1661], ["Ga", 0.6667, 0.1667, 0.1661], ["Ga", 0.8333, 0.5, 0.1661], ["Ga", 0.0, 0.8333, 0.1661], ["Ga", 1.0, 0.3333, 0.1661], ["N", 0.0, 0.5, 0.1798], ["N", 0.1667, 0.8333, 0.1798], ["N", 0.0, 0.0, 0.1798], ["N", 0.1667, 0.3333, 0.1798], ["N", 0.3333, 0.6667, 0.1798], ["N", 0.3333, 0.1667, 0.1798], ["N", 0.5, 0.5, 0.1798], ["N", 0.6667, 0.8333, 0.1798], ["N", 0.5, 0.0, 0.1798], ["N", 0.6667, 0.3333, 0.1798], ["N", 0.8333, 0.6667, 0.1798], ["N", 0.8333, 0.1667, 0.1798], ["Ga", 0.0, 0.5, 0.2215], ["Ga", 0.1667, 0.8333, 0.2215], ["Ga", 0.0, 0.0, 0.2215], ["Ga", 0.1667, 0.3333, 0.2215], ["Ga", 0.3333, 0.6667, 0.2215], ["Ga", 0.3333, 0.1667, 0.2215], ["Ga", 0.5, 0.5, 0.2215], ["Ga", 0.6667, 0.8333, 0.2215], ["Ga", 0.5, 0.0, 0.2215], ["Ga", 0.6667, 0.3333, 0.2215], ["Ga", 0.8333, 0.6667, 0.2215], ["Ga", 0.8333, 0.1667, 0.2215], ["N", 0.1667, 0.6667, 0.2352], ["N", 0.3333, 1.0, 0.2352], ["N", 0.1667, 0.1667, 0.2352], ["N", 0.3333, 0.5, 0.2352], ["N", 0.5, 0.8333, 0.2352], ["N", 0.5, 0.3333, 0.2352], ["N", 0.6667, 0.6667, 0.2352], ["N", 0.8333, 1.0, 0.2352], ["N", 0.6667, 0.1667, 0.2352], ["N", 0.8333, 0.5, 0.2352], ["N", 0.0, 0.8333, 0.2352], ["N", 1.0, 0.3333, 0.2352], ["H", 0.3333, 1.0, 0.2569], ["H", 0.1667, 0.1667, 0.2569], ["H", 0.3333, 0.5, 0.2569], ["H", 0.5, 0.8333, 0.2569], ["H", 0.6667, 0.6667, 0.2569], ["H", 0.6667, 0.1667, 0.2569], ["H", 0.8333, 0.5, 0.2569], ["H", 0.0, 0.8333, 0.2569], ["H", 1.0, 0.3333, 0.2569], ["O", 0.4893, 0.6553, 0.8423], ["O", 0.4134, 0.5978, 0.9186], ["O", 0.9543, 0.5823, 0.715], ["O", 0.7394, 0.0671, 0.6866], ["Zr", 0.1326, 0.7668, 0.7175], ["O", 0.6768, 0.5873, 0.8544], ["Zr", 0.9878, 0.9739, 0.7252], ["Zr", 0.1576, 0.9959, 0.6617], ["O", 0.7546, 0.0953, 0.788], ["O", 0.74, 0.2027, 0.8643], ["O", 0.6365, 0.2514, 0.8038], ["O", 0.8379, 0.6714, 0.6384], ["O", 0.9994, 0.5164, 0.962], ["O", 0.6133, 0.8153, 0.8953], ["Zr", 0.7803, 0.3964, 0.7183], ["O", 0.2723, 0.3567, 0.8134], ["Zr", 0.7017, 0.1982, 0.6609], ["Zr", 0.9358, 0.2058, 0.7623], ["O", 0.5378, 0.5008, 0.6355], ["O", 0.5453, 0.4337, 0.9062], ["O", 0.0081, 0.9946, 0.6346], ["O", 0.76, 0.7891, 0.7956], ["O", 0.0928, 0.1836, 0.7405], ["Zr", 0.2126, 0.8481, 0.8787], ["Zr", 0.5002, 0.8144, 0.9324], ["O", 0.5787, 0.236, 0.6945], ["O", 0.1767, 0.9844, 0.9088], ["Zr", 0.675, 0.4876, 0.9388], ["Ga", 0.8466, 0.635, 0.8717], ["Zr", 0.5603, 0.055, 0.7782], ["O", 0.829, 0.9996, 0.7404], ["O", 0.1633, 0.6739, 0.6803], ["O", 0.7038, 0.4742, 0.7493], ["Zr", 0.3777, 0.6616, 0.7579], ["O", 0.5838, 0.7281, 0.7414], ["O", 0.3215, 0.69, 0.9608], ["Zr", 0.3935, 0.1026, 0.7214], ["O", 0.4616, 0.1781, 0.9136], ["O", 0.699, 0.8331, 0.6376], ["Ga", 0.2448, 0.3334, 0.7211], ["Zr", 0.5563, 0.6095, 0.8867], ["O", 0.9948, 0.9934, 0.9605], ["O", 0.3303, 0.4743, 0.7472], ["O", 0.0075, 0.5209, 0.6362], ["O", 0.5424, 0.4919, 0.9633], ["O", 0.6248, 0.9508, 0.842], ["O", 0.6318, 0.0332, 0.9162], ["O", 0.0228, 0.8133, 0.6846], ["Ga", 0.5957, 0.353, 0.7783], ["O", 0.6348, 0.31, 0.6377], ["O", 0.4999, 0.0048, 0.9619], ["O", 0.4864, 0.2936, 0.847], ["O", 0.3299, 0.1791, 0.642], ["Zr", 0.7128, 0.672, 0.761], ["O", 0.1518, 0.3367, 0.9583], ["Ga", 0.6761, 0.1497, 0.947], ["O", 0.1549, 0.3498, 0.6351], ["Zr", 0.6632, 0.6578, 0.6659], ["Zr", 0.4939, 0.3469, 0.6683], ["O", 0.2025, 0.2544, 0.9116], ["O", 0.3204, 0.658, 0.6381], ["O", 0.8384, 0.671, 0.9607], ["Zr", 0.3602, 0.236, 0.8859], ["O", 0.4957, 0.5113, 0.6864], ["O", 0.4796, 0.8067, 0.6897], ["O", 0.1178, 0.4805, 0.9075], ["Zr", 0.4776, 0.4685, 0.8306], ["O", 0.8141, 0.2672, 0.7405], ["O", 0.2598, 0.7274, 0.7402], ["O", 0.1652, 0.1281, 0.8578], ["O", 0.8599, 0.3749, 0.6784], ["O", 0.2972, 0.6243, 0.7992], ["O", 0.5156, 0.0055, 0.6399], ["O", 0.476, 0.1857, 0.7596], ["O", 0.0636, 0.3505, 0.8418], ["O", 0.1476, 0.8302, 0.9595], ["O", 0.9136, 0.1946, 0.9008], ["O", 0.3088, 0.9543, 0.6885], ["O", 0.5169, 0.8458, 0.7849], ["Zr", 0.6395, 0.9145, 0.717], ["O", 0.381, 0.4279, 0.8706], ["Zr", 0.4272, 0.7896, 0.8267], ["O", 0.266, 0.7466, 0.8519], ["O", 0.3683, 0.0395, 0.8663], ["Zr", 0.143, 0.6424, 0.9366], ["Ga", 0.0102, 0.9746, 0.8727], ["O", 0.0324, 0.061, 0.6857], ["Zr", 0.9573, 0.3672, 0.8756], ["O", 0.3115, 0.1444, 0.9642], ["Ga", 0.1667, 0.4482, 0.8083], ["Zr", 0.783, 0.9589, 0.813], ["Zr", 0.5518, 0.1531, 0.8426], ["Zr", 0.9341, 0.6041, 0.667], ["O", 0.1919, 0.8644, 0.6366], ["O", 0.0438, 0.7093, 0.9101], ["O", 0.7647, 0.841, 0.6912], ["O", 0.8724, 0.9922, 0.853], ["Zr", 0.1547, 0.4844, 0.6611], ["O", 0.3393, 0.2399, 0.7036], ["O", 0.1829, 0.9701, 0.733], ["O", 0.7818, 0.6659, 0.9077], ["O", 0.5727, 0.4964, 0.7915], ["O", 0.6822, 0.316, 0.9586], ["O", 0.4408, 0.9925, 0.814], ["Zr", 0.3619, 0.8331, 0.6624], ["Ga", 0.2509, 0.433, 0.9232], ["Zr", 0.9708, 0.8244, 0.9321], ["O", 0.0063, 0.8106, 0.8626], ["O", 0.1723, 0.4018, 0.6953], ["Zr", 0.3346, 0.024, 0.9382], ["O", 0.8421, 0.1617, 0.96], ["O", 0.3232, 0.8337, 0.9143], ["Zr", 0.0091, 0.1525, 0.9347], ["O", 0.5253, 0.0002, 0.7351], ["O", 0.0441, 0.3866, 0.78], ["O", 0.9293, 0.9662, 0.9082], ["O", 0.7283, 0.5223, 0.6825], ["O", 0.8299, 0.1523, 0.636], ["Ga", 0.1144, 0.2072, 0.8299], ["O", 0.8972, 0.7788, 0.7428], ["Zr", 0.7363, 0.0206, 0.8812], ["O", 0.6325, 0.8273, 0.9609], ["O", 0.8964, 0.501, 0.8701], ["O", 0.9856, 0.1093, 0.8017], ["Zr", 0.8534, 0.0022, 0.6607]]}, "structure_after_r2scan": {"lattice_angstrom": [[9.567, 5.524, 0.0], [-9.567, 5.524, 0.0], [0.0, 0.0, 46.898]], "sites_fractional": [["Ga", 0.0004, 0.5011, 0.5972], ["Ga", 0.1704, 0.8349, 0.5976], ["Ga", 0.0031, 0.9981, 0.5955], ["Ga", 0.1677, 0.3331, 0.5974], ["Ga", 0.3334, 0.663, 0.5981], ["Ga", 0.3354, 0.1687, 0.6008], ["Ga", 0.5046, 0.4996, 0.5974], ["Ga", 0.6706, 0.8325, 0.5984], ["Ga", 0.5037, 0.0019, 0.5996], ["Ga", 0.6632, 0.3325, 0.5985], ["Ga", 0.8346, 0.6672, 0.5989], ["Ga", 0.8373, 0.1671, 0.5964], ["N", 0.1693, 0.6678, 0.5842], ["N", 0.3385, 0.0044, 0.5854], ["N", 0.1707, 0.1673, 0.5846], ["N", 0.3374, 0.5001, 0.5845], ["N", 0.5022, 0.8332, 0.5859], ["N", 0.4979, 0.3301, 0.5844], ["N", 0.67, 0.6677, 0.5841], ["N", 0.8353, 0.9992, 0.5838], ["N", 0.6685, 0.1672, 0.5849], ["N", 0.8311, 0.4986, 0.585], ["N", 0.0019, 0.83, 0.5839], ["N", 0.001, 0.3349, 0.5837], ["Ga", 0.1672, 0.6671, 0.5428], ["Ga", 0.3346, 0.0016, 0.5436], ["Ga", 0.1684, 0.1674, 0.543], ["Ga", 0.3342, 0.5003, 0.543], ["Ga", 0.5004, 0.8336, 0.5436], ["Ga", 0.4991, 0.3323, 0.543], ["Ga", 0.6674, 0.667, 0.5429], ["Ga", 0.8332, 0.9996, 0.5425], ["Ga", 0.6664, 0.1667, 0.5432], ["Ga", 0.8326, 0.4999, 0.5432], ["Ga", 1.0, 0.832, 0.5426], ["Ga", 0.0002, 0.3338, 0.5425], ["N", 0.0, 0.5, 0.5292], ["N", 0.1667, 0.8333, 0.5292], ["N", 0.0, 0.0, 0.5292], ["N", 0.1667, 0.3333, 0.5292], ["N", 0.3333, 0.6667, 0.5292], ["N", 0.3333, 0.1667, 0.5292], ["N", 0.5, 0.5, 0.5292], ["N", 0.6667, 0.8333, 0.5292], ["N", 0.5, 0.0, 0.5292], ["N", 0.6667, 0.3333, 0.5292], ["N", 0.8333, 0.6667, 0.5292], ["N", 0.8333, 0.1667, 0.5292], ["Ga", 0.0, 0.5, 0.4875], ["Ga", 0.1667, 0.8333, 0.4875], ["Ga", 0.0, 0.0, 0.4875], ["Ga", 0.1667, 0.3333, 0.4875], ["Ga", 0.3333, 0.6667, 0.4875], ["Ga", 0.3333, 0.1667, 0.4875], ["Ga", 0.5, 0.5, 0.4875], ["Ga", 0.6667, 0.8333, 0.4875], ["Ga", 0.5, 0.0, 0.4875], ["Ga", 0.6667, 0.3333, 0.4875], ["Ga", 0.8333, 0.6667, 0.4875], ["Ga", 0.8333, 0.1667, 0.4875], ["N", 0.1667, 0.6667, 0.4739], ["N", 0.3333, 1.0, 0.4739], ["N", 0.1667, 0.1667, 0.4739], ["N", 0.3333, 0.5, 0.4739], ["N", 0.5, 0.8333, 0.4739], ["N", 0.5, 0.3333, 0.4739], ["N", 0.6667, 0.6667, 0.4739], ["N", 0.8333, 1.0, 0.4739], ["N", 0.6667, 0.1667, 0.4739], ["N", 0.8333, 0.5, 0.4739], ["N", 0.0, 0.8333, 0.4739], ["N", 1.0, 0.3333, 0.4739], ["Ga", 0.1667, 0.6667, 0.4321], ["Ga", 0.3333, 1.0, 0.4321], ["Ga", 0.1667, 0.1667, 0.4321], ["Ga", 0.3333, 0.5, 0.4321], ["Ga", 0.5, 0.8333, 0.4321], ["Ga", 0.5, 0.3333, 0.4321], ["Ga", 0.6667, 0.6667, 0.4321], ["Ga", 0.8333, 1.0, 0.4321], ["Ga", 0.6667, 0.1667, 0.4321], ["Ga", 0.8333, 0.5, 0.4321], ["Ga", 0.0, 0.8333, 0.4321], ["Ga", 1.0, 0.3333, 0.4321], ["N", 0.0, 0.5, 0.4185], ["N", 0.1667, 0.8333, 0.4185], ["N", 0.0, 0.0, 0.4185], ["N", 0.1667, 0.3333, 0.4185], ["N", 0.3333, 0.6667, 0.4185], ["N", 0.3333, 0.1667, 0.4185], ["N", 0.5, 0.5, 0.4185], ["N", 0.6667, 0.8333, 0.4185], ["N", 0.5, 0.0, 0.4185], ["N", 0.6667, 0.3333, 0.4185], ["N", 0.8333, 0.6667, 0.4185], ["N", 0.8333, 0.1667, 0.4185], ["Ga", 0.0, 0.5, 0.3767], ["Ga", 0.1667, 0.8333, 0.3767], ["Ga", 0.0, 0.0, 0.3767], ["Ga", 0.1667, 0.3333, 0.3767], ["Ga", 0.3333, 0.6667, 0.3767], ["Ga", 0.3333, 0.1667, 0.3767], ["Ga", 0.5, 0.5, 0.3767], ["Ga", 0.6667, 0.8333, 0.3767], ["Ga", 0.5, 0.0, 0.3767], ["Ga", 0.6667, 0.3333, 0.3767], ["Ga", 0.8333, 0.6667, 0.3767], ["Ga", 0.8333, 0.1667, 0.3767], ["N", 0.1667, 0.6667, 0.3631], ["N", 0.3333, 1.0, 0.3631], ["N", 0.1667, 0.1667, 0.3631], ["N", 0.3333, 0.5, 0.3631], ["N", 0.5, 0.8333, 0.3631], ["N", 0.5, 0.3333, 0.3631], ["N", 0.6667, 0.6667, 0.3631], ["N", 0.8333, 1.0, 0.3631], ["N", 0.6667, 0.1667, 0.3631], ["N", 0.8333, 0.5, 0.3631], ["N", 0.0, 0.8333, 0.3631], ["N", 1.0, 0.3333, 0.3631], ["H", 0.3333, 1.0, 0.3414], ["H", 0.1667, 0.1667, 0.3414], ["H", 0.3333, 0.5, 0.3414], ["H", 0.5, 0.8333, 0.3414], ["H", 0.6667, 0.6667, 0.3414], ["H", 0.6667, 0.1667, 0.3414], ["H", 0.8333, 0.5, 0.3414], ["H", 0.0, 0.8333, 0.3414], ["H", 1.0, 0.3333, 0.3414], ["Ga", 0.9962, 0.5001, 0.0005], ["Ga", 0.1617, 0.8321, 0.9996], ["Ga", 0.9995, 0.0001, 0.0003], ["Ga", 0.1662, 0.3372, 0.9983], ["Ga", 0.331, 0.6699, 0.9998], ["Ga", 0.3294, 0.1667, 0.0019], ["Ga", 0.5027, 0.5004, 0.0008], ["Ga", 0.6625, 0.8328, 0.9992], ["Ga", 0.4955, 0.9972, 0.0019], ["Ga", 0.6651, 0.3303, 1.0], ["Ga", 0.8317, 0.6681, 0.0005], ["Ga", 0.8366, 0.1665, 0.0003], ["N", 0.1638, 0.6673, 0.014], ["N", 0.3289, 0.9969, 0.0143], ["N", 0.1626, 0.1702, 0.0138], ["N", 0.3337, 0.5019, 0.0122], ["N", 0.4973, 0.8326, 0.0144], ["N", 0.5001, 0.3313, 0.0142], ["N", 0.6667, 0.6697, 0.014], ["N", 0.8313, 0.9982, 0.0134], ["N", 0.6672, 0.1653, 0.0132], ["N", 0.8284, 0.4989, 0.0136], ["N", 0.9982, 0.8339, 0.0139], ["N", 0.9999, 0.3348, 0.0135], ["Ga", 0.1666, 0.6672, 0.0552], ["Ga", 0.3323, 0.9989, 0.0556], ["Ga", 0.1657, 0.1675, 0.0552], ["Ga", 0.333, 0.5001, 0.0547], ["Ga", 0.4998, 0.8328, 0.0555], ["Ga", 0.5005, 0.3331, 0.0555], ["Ga", 0.6671, 0.6677, 0.0553], ["Ga", 0.8328, 0.9993, 0.055], ["Ga", 0.6672, 0.1668, 0.0553], ["Ga", 0.8327, 0.5, 0.0552], ["Ga", 0.0001, 0.8335, 0.0554], ["Ga", 0.0005, 0.3337, 0.0551], ["N", 0.0, 0.5, 0.069], ["N", 0.1667, 0.8333, 0.069], ["N", 0.0, 0.0, 0.069], ["N", 0.1667, 0.3333, 0.069], ["N", 0.3333, 0.6667, 0.069], ["N", 0.3333, 0.1667, 0.069], ["N", 0.5, 0.5, 0.069], ["N", 0.6667, 0.8333, 0.069], ["N", 0.5, 0.0, 0.069], ["N", 0.6667, 0.3333, 0.069], ["N", 0.8333, 0.6667, 0.069], ["N", 0.8333, 0.1667, 0.069], ["Ga", 0.0, 0.5, 0.1108], ["Ga", 0.1667, 0.8333, 0.1108], ["Ga", 0.0, 0.0, 0.1108], ["Ga", 0.1667, 0.3333, 0.1108], ["Ga", 0.3333, 0.6667, 0.1108], ["Ga", 0.3333, 0.1667, 0.1108], ["Ga", 0.5, 0.5, 0.1108], ["Ga", 0.6667, 0.8333, 0.1108], ["Ga", 0.5, 0.0, 0.1108], ["Ga", 0.6667, 0.3333, 0.1108], ["Ga", 0.8333, 0.6667, 0.1108], ["Ga", 0.8333, 0.1667, 0.1108], ["N", 0.1667, 0.6667, 0.1244], ["N", 0.3333, 1.0, 0.1244], ["N", 0.1667, 0.1667, 0.1244], ["N", 0.3333, 0.5, 0.1244], ["N", 0.5, 0.8333, 0.1244], ["N", 0.5, 0.3333, 0.1244], ["N", 0.6667, 0.6667, 0.1244], ["N", 0.8333, 1.0, 0.1244], ["N", 0.6667, 0.1667, 0.1244], ["N", 0.8333, 0.5, 0.1244], ["N", 0.0, 0.8333, 0.1244], ["N", 1.0, 0.3333, 0.1244], ["Ga", 0.1667, 0.6667, 0.1661], ["Ga", 0.3333, 1.0, 0.1661], ["Ga", 0.1667, 0.1667, 0.1661], ["Ga", 0.3333, 0.5, 0.1661], ["Ga", 0.5, 0.8333, 0.1661], ["Ga", 0.5, 0.3333, 0.1661], ["Ga", 0.6667, 0.6667, 0.1661], ["Ga", 0.8333, 1.0, 0.1661], ["Ga", 0.6667, 0.1667, 0.1661], ["Ga", 0.8333, 0.5, 0.1661], ["Ga", 0.0, 0.8333, 0.1661], ["Ga", 1.0, 0.3333, 0.1661], ["N", 0.0, 0.5, 0.1798], ["N", 0.1667, 0.8333, 0.1798], ["N", 0.0, 0.0, 0.1798], ["N", 0.1667, 0.3333, 0.1798], ["N", 0.3333, 0.6667, 0.1798], ["N", 0.3333, 0.1667, 0.1798], ["N", 0.5, 0.5, 0.1798], ["N", 0.6667, 0.8333, 0.1798], ["N", 0.5, 0.0, 0.1798], ["N", 0.6667, 0.3333, 0.1798], ["N", 0.8333, 0.6667, 0.1798], ["N", 0.8333, 0.1667, 0.1798], ["Ga", 0.0, 0.5, 0.2215], ["Ga", 0.1667, 0.8333, 0.2215], ["Ga", 0.0, 0.0, 0.2215], ["Ga", 0.1667, 0.3333, 0.2215], ["Ga", 0.3333, 0.6667, 0.2215], ["Ga", 0.3333, 0.1667, 0.2215], ["Ga", 0.5, 0.5, 0.2215], ["Ga", 0.6667, 0.8333, 0.2215], ["Ga", 0.5, 0.0, 0.2215], ["Ga", 0.6667, 0.3333, 0.2215], ["Ga", 0.8333, 0.6667, 0.2215], ["Ga", 0.8333, 0.1667, 0.2215], ["N", 0.1667, 0.6667, 0.2352], ["N", 0.3333, 1.0, 0.2352], ["N", 0.1667, 0.1667, 0.2352], ["N", 0.3333, 0.5, 0.2352], ["N", 0.5, 0.8333, 0.2352], ["N", 0.5, 0.3333, 0.2352], ["N", 0.6667, 0.6667, 0.2352], ["N", 0.8333, 1.0, 0.2352], ["N", 0.6667, 0.1667, 0.2352], ["N", 0.8333, 0.5, 0.2352], ["N", 0.0, 0.8333, 0.2352], ["N", 1.0, 0.3333, 0.2352], ["H", 0.3333, 1.0, 0.2569], ["H", 0.1667, 0.1667, 0.2569], ["H", 0.3333, 0.5, 0.2569], ["H", 0.5, 0.8333, 0.2569], ["H", 0.6667, 0.6667, 0.2569], ["H", 0.6667, 0.1667, 0.2569], ["H", 0.8333, 0.5, 0.2569], ["H", 0.0, 0.8333, 0.2569], ["H", 1.0, 0.3333, 0.2569], ["O", 0.4855, 0.6532, 0.8429], ["O", 0.4091, 0.5993, 0.9183], ["O", 0.9502, 0.576, 0.7152], ["O", 0.7395, 0.0633, 0.6867], ["Zr", 0.1282, 0.7601, 0.7176], ["O", 0.6739, 0.5874, 0.8544], ["Zr", 0.9838, 0.9666, 0.7253], ["Zr", 0.1573, 0.9933, 0.6619], ["O", 0.7507, 0.0906, 0.7881], ["O", 0.7358, 0.201, 0.8642], ["O", 0.6323, 0.2498, 0.8034], ["O", 0.8372, 0.6666, 0.6384], ["O", 0.0, 0.5184, 0.9621], ["O", 0.6112, 0.8161, 0.8955], ["Zr", 0.7762, 0.391, 0.7183], ["O", 0.2679, 0.3523, 0.8136], ["Zr", 0.6989, 0.1922, 0.6611], ["Zr", 0.9316, 0.2002, 0.7621], ["O", 0.5366, 0.4974, 0.6356], ["O", 0.5404, 0.4348, 0.9061], ["O", 0.0081, 0.9916, 0.6346], ["O", 0.7541, 0.7852, 0.7955], ["O", 0.0882, 0.1772, 0.7402], ["Zr", 0.2103, 0.8496, 0.8784], ["Zr", 0.4987, 0.8167, 0.9324], ["O", 0.5761, 0.2305, 0.6944], ["O", 0.1742, 0.9855, 0.9086], ["Zr", 0.669, 0.488, 0.9388], ["Ga", 0.8428, 0.6347, 0.872], ["Zr", 0.5584, 0.0537, 0.7781], ["O", 0.8257, 0.9941, 0.7404], ["O", 0.1612, 0.6679, 0.6805], ["O", 0.698, 0.4692, 0.7488], ["Zr", 0.3733, 0.6553, 0.7579], ["O", 0.5797, 0.7252, 0.7416], ["O", 0.32, 0.6932, 0.9609], ["Zr", 0.3905, 0.0969, 0.7213], ["O", 0.4589, 0.1783, 0.9135], ["O", 0.6992, 0.8296, 0.6376], ["Ga", 0.2407, 0.3263, 0.7211], ["Zr", 0.5514, 0.6107, 0.8862], ["O", 0.9921, 0.9946, 0.9605], ["O", 0.3279, 0.4679, 0.7472], ["O", 0.0054, 0.5156, 0.6363], ["O", 0.5367, 0.4927, 0.9632], ["O", 0.6239, 0.9458, 0.842], ["O", 0.6306, 0.0343, 0.9162], ["O", 0.0214, 0.808, 0.6847], ["Ga", 0.589, 0.3492, 0.7779], ["O", 0.634, 0.3051, 0.6377], ["O", 0.4978, 0.0069, 0.9618], ["O", 0.4835, 0.2946, 0.847], ["O", 0.3292, 0.1751, 0.6419], ["Zr", 0.7081, 0.6674, 0.761], ["O", 0.1484, 0.3357, 0.9584], ["Ga", 0.6735, 0.152, 0.9466], ["O", 0.1571, 0.3465, 0.6354], ["Zr", 0.6626, 0.6544, 0.666], ["Zr", 0.493, 0.344, 0.6683], ["O", 0.2004, 0.255, 0.9118], ["O", 0.3181, 0.6546, 0.6379], ["O", 0.8345, 0.6711, 0.9608], ["Zr", 0.357, 0.2378, 0.8862], ["O", 0.4948, 0.5082, 0.6864], ["O", 0.4803, 0.8039, 0.689], ["O", 0.1141, 0.4798, 0.9076], ["Zr", 0.4731, 0.4665, 0.8306], ["O", 0.8053, 0.2599, 0.7411], ["O", 0.2561, 0.7214, 0.7402], ["O", 0.1637, 0.1294, 0.8581], ["O", 0.8569, 0.3689, 0.6786], ["O", 0.2948, 0.6189, 0.7994], ["O", 0.514, 0.9999, 0.6397], ["O", 0.4701, 0.1806, 0.7596], ["O", 0.0577, 0.348, 0.8414], ["O", 0.1458, 0.8319, 0.9595], ["O", 0.9109, 0.1947, 0.9007], ["O", 0.307, 0.9499, 0.6884], ["O", 0.5104, 0.8427, 0.7847], ["Zr", 0.6368, 0.9108, 0.717], ["O", 0.3765, 0.4276, 0.8705], ["Zr", 0.4239, 0.7873, 0.8264], ["O", 0.2625, 0.7477, 0.8514], ["O", 0.3649, 0.0402, 0.8661], ["Zr", 0.1413, 0.6433, 0.9362], ["Ga", 0.0096, 0.9762, 0.8731], ["O", 0.0312, 0.055, 0.6857], ["Zr", 0.9533, 0.366, 0.8753], ["O", 0.3119, 0.1462, 0.9642], ["Ga", 0.1621, 0.4426, 0.8079], ["Zr", 0.7802, 0.9557, 0.8132], ["Zr", 0.5485, 0.1537, 0.8426], ["Zr", 0.9318, 0.5982, 0.667], ["O", 0.1904, 0.8608, 0.6366], ["O", 0.0417, 0.7107, 0.9103], ["O", 0.7659, 0.8379, 0.6913], ["O", 0.8748, 0.9976, 0.8531], ["Zr", 0.1529, 0.4797, 0.6613], ["O", 0.3363, 0.2341, 0.703], ["O", 0.1795, 0.9642, 0.7327], ["O", 0.7794, 0.6669, 0.9078], ["O", 0.568, 0.4937, 0.7914], ["O", 0.6796, 0.3185, 0.9586], ["O", 0.4425, 0.9918, 0.8145], ["Zr", 0.3597, 0.829, 0.6623], ["Ga", 0.248, 0.4334, 0.9232], ["Zr", 0.9666, 0.8237, 0.9322], ["O", 0.0032, 0.811, 0.8629], ["O", 0.1671, 0.3945, 0.6955], ["Zr", 0.3315, 0.0241, 0.938], ["O", 0.8387, 0.1623, 0.9601], ["O", 0.321, 0.8348, 0.9141], ["Zr", 0.0052, 0.153, 0.9348], ["O", 0.5214, 0.9955, 0.7349], ["O", 0.0418, 0.3828, 0.7791], ["O", 0.9267, 0.9666, 0.9083], ["O", 0.7254, 0.5163, 0.6823], ["O", 0.8282, 0.1485, 0.636], ["Ga", 0.108, 0.2033, 0.83], ["O", 0.8935, 0.7728, 0.7432], ["Zr", 0.7339, 0.0195, 0.8812], ["O", 0.6302, 0.8284, 0.961], ["O", 0.8933, 0.501, 0.871], ["O", 0.9819, 0.1062, 0.8013], ["Zr", 0.8533, 0.9987, 0.6606]]}, "definitions": "The barrier for holes is the channel's valence edge less the insulator's, and that for electrons is the insulator's conduction edge less the channel's. By our own rule, the glass's valence edge passes over one filled level for every 20 anions, which in oxides usually puts it 0.2 to 0.7 eV under the highest, and with nitrogen can put it further. Its conduction edge passes over up to as many empty levels that are spread over fewer than ten atoms.", "run_times": ["r²SCAN and HSE06 on the channel's crystal (4 atoms): 11 s on 16 vCPUs (Intel Xeon).", "melt, quench and vibrations of the glass with PET-MAD, 6 runs (116 atoms): 1,118 to 2,377 s each on 4 vCPUs (AMD EPYC, Intel Xeon).", "r²SCAN relaxation of the glass in the DFT code, 6 runs (116 atoms): 289 to 874 s each on 16 vCPUs (AMD EPYC, Intel Xeon).", "levels of the glass in the DFT code, once with HSE06 and twice with dielectric-dependent PBE0, 6 runs (116 atoms): 383 to 644 s each on 16 vCPUs (AMD EPYC, Intel Xeon).", "melt and quench of the insulator on the channel with PET-MAD, 10 runs (293 atoms): 792 to 1,807 s each on 16 vCPUs (AMD EPYC, Intel Xeon).", "r²SCAN relaxation of the stack in the DFT code, 10 runs (383 atoms): 392 to 703 s each on 16 vCPUs (AMD EPYC, Intel Xeon)."]}